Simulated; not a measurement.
{"formula": "Sr3CuIrO6", "space_group": "C2/c", "property": "vacancy", "of": {"defect": "O vacancy", "site": ["O", "8f", 0.057, 0.3412, 0.0353], "charge": 0}, "method": {"name": "r²SCAN supercell, relaxed in a fixed cell", "program": "dft", "known_error": "In 25 pure metals the vacancy's energy was 0.3 eV from the measured one on average and up to 1.1 eV off, and O's in twelve oxides 0.8 eV and up to 1.9; no alloy or metallic compound was checked, and of magnetic compounds only two oxides, whose O vacancies were 0.3 and 0.9 eV too high."}, "notes": ["It is in an antiferromagnetic supercell of 88 atoms that repeats every 11.3 Å.", "In the compound the chemical potential of O is at most its element's, and wherever it is lower, the vacancy costs less by as much.", "Only the neutral defect was calculated, though in a crystal with a gap a charged one may cost less.", "An element's sites are numbered in the order in which the structure lists them.", "The values leave out spin–orbit coupling.", "The remaining notes are on the crystal's structure and ground state.", "The magnetic orders were compared without spin–orbit coupling, which is strong on Ir, and can change which is lowest.", "r²SCAN can choose the wrong magnetic order, or give one to a crystal that really has none."], "caution": "The crystal's structure or ground state is in some doubt; see the notes after the results.", "structure": {"cell": {"a": 9.299, "b": 9.75, "c": 6.697, "beta": 91.29}, "sites": [["Sr", "4e", 0, 0.1033, 0.25], ["Sr", "8f", 0.1858, 0.4239, 0.3762], ["Cu", "4e", 0, 0.6875, 0.25], ["Ir", "4c", 0.25, 0.25, 0], ["O", "8f", 0.057, 0.3412, 0.0353], ["O", "8f", 0.1463, 0.0757, 0.9298], ["O", "8f", 0.2109, 0.3178, 0.7159]], "relaxed_in": "r²SCAN", "starting_structure": "a measured one from the Crystallography Open Database"}, "values": {"formation_energy_with_its_atom_put_in_its_element_eV": 3.59, "the_same_with_no_atom_moved_eV": 4.09, "element_as": "O₂ molecules", "change_of_net_moment_muB": 2.0}, "ground_state": {"method": "r²SCAN", "program": "dft", "energy_above_hull_meV_per_atom": 0, "magnetic_order": "antiferromagnetic"}, "notes_on_the_results": {"notes": ["Of the sites that DFT relaxed, the cheapest is O1.", "Relaxing moves the nearest atoms: 1 Cu by 0.03 Å inwards; 1 Ir by 0.08 Å inwards.", "The crystal's gap in r²SCAN is 0.34 eV, and the vacancy leaves 1.0 electrons in it, about 0.1 eV above the valence band.", "A learned potential (PET-OMat) gave DFT its first guesses, and found no other low minimum by pushing the atoms around this vacancy. Also relaxed: another O1, at the same energy (its largest move is O's 0.13 Å and its highest filled level lies about 0.1 eV above the valence band); O3, 0.03 eV higher (its largest move is O's 0.14 Å and its highest filled level lies about 0.2 eV above the valence band); another O3, 0.04 eV higher (its largest move is O's 0.15 Å and its highest filled level lies about 0.1 eV above the valence band); O2 from its first guess, 0.58 eV higher; another O2, 0.61 eV higher; O2 from a pushed guess, 0.65 eV higher.", "The remaining notes are on the crystal's structure and ground state.", "Without a U, the gap in r²SCAN of a compound with moments on an open d shell can be several times too narrow."]}, "run_times": {"this_property": ["The learned potential PET-OMat, relaxations of a supercell with a vacancy (87 atoms, 6 defect positions): 67 s on 16 vCPUs (Intel Xeon).", "r²SCAN relaxation in a fixed cell, 8 runs (8 k-points, spin-polarised): from 94 s (88 atoms, 5 steps) to 4.6 min (87 atoms, 10 steps) on 16 vCPUs (AMD EPYC), summing to 25 min.", "r²SCAN single point, 20 runs (spin-polarised): from 17 s (22 atoms, 32 k-points) to 6.2 min (87 atoms, 36 k-points) on 16 vCPUs (AMD EPYC), summing to 44 min.", "Together these used 19 vCPU-hours.", "Its runs, timed or not, include those on the perfect crystal, but not any shared ones behind its element's energy."]}}